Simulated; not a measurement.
{"subject": "A step of wet etching: the Si–O bond of SiF₂–O in the ring SiF₂O(SiH₂O)₄, attacked in water by H₃PO₄, with 3 further water molecules", "context": "The cluster is a free molecule that stands for one site of SiO₂, with no lattice to hold it. The etchant is met in hot phosphoric acid. Clusters and etchants are crossed systematically, so this needn't be a workable etch, and one step's rate isn't a film's etch rate.", "cluster_smiles": "F[Si:1]1(F)O[SiH2]O[SiH2]O[SiH2]O[SiH2][O:2]1", "etchant_smiles": "[OH:3]P(O)(O)=O", "numbered_atoms": "1 is the centre, 2 leaves it, and 3 or an atom like it attacks. Protons on N, O, S and halogens are free to move, so the names are of the starting forms.", "total_charge": 0, "method": {"search": "A learned potential (OrbMol-v2), with a correction for the solvent that we fitted to DFT, searched at random for the complexes, intermediates and saddles, with protons passing directly or by way of the other molecules. It kept only paths on which the named etchant breaks the named bond, though a water may bind the centre too, and which leave the cluster's other bonds whole. So an attack by another of the molecules, on another bond or on a capping group may be faster. Most of that search ran on a quicker network that we taught to copy the potential, which then refined the lowest. All structures are closed shells, so no path by way of radicals, or of the solid's own electrons and holes, was searched.", "structures_and_vibrations": "B3LYP-D4 in PySCF, in a C-PCM continuum of water with SMD's radii (but at least 2 Å for metals), then converged the lowest candidates, followed each saddle downhill to both its ends by relaxations in short steps, and gave the vibrations, by differences of its forces. Its basis is def2-SVP on H to F, and def2-TZVP on heavier atoms without the main groups' f functions, with diffuse functions on N, chalcogens and halogens. Every structure, vibration and energy here is from DFT or beyond. ", "energies": "Final energies are single points by PySCF, in the def2-TZVPD basis with density fitting, in SMD's continuum of water at 25 °C, with SMD18's radii for Br and I and at least 2 Å for each metal. Elements past Kr have def2's scalar-relativistic core potentials, and there is no other relativity, no spin–orbit coupling and no counterpoise correction. The second continuum is C-PCM, with 1.2 times the van der Waals radii (1.32 Å for H, and at least 2.4 Å for metals) and no surface tensions. The values in a vacuum are on the same structures. There most ions with two or more negative charges don't bind their last electrons, which only the basis holds in.", "charges_and_bond_orders": "Charges, Wiberg's bond orders (both in intrinsic atomic orbitals) and frontier levels are ωB97M-V's in SMD. Atoms are numbered by their lines in that point's own structure, and angles are in degrees.", "free_energies": "A free energy adds to each method's energy the zero-point and thermal terms of a rigid rotor and harmonic oscillator, with Grimme's free-rotor entropy for soft modes, at 1 mol/L. Each state is the lowest arrangement that was found for it, with no symmetry number or entropy of conformers, so values are for one bond. Changes of conformer and of hydrogen bonds, the moves of protons away from an intermediate's centre or within the reactants' and products' complexes, and a metal's uptake of water are all taken to be fast.", "barriers_and_rates": "The barrier is the largest rise in free energy along the path, from the separate reactants, their complex, or any intermediate that is reached before that rise's top. B3LYP-D4, with estimated thermal terms, judges which minima off the path are so reached. But where such a minimum seemed deep enough to raise the barrier, and its way in lay within about 30 kJ/mol of that top, ωB97M-V at 25 °C settles it for all methods. Every method's barrier is along the path that is lowest by ωB97M-V, which needn't be its own lowest. Rates are Eyring's, with no tunnelling or recrossing. The continuum is that of pure water at 25 °C at every temperature, which is a rough stand-in for a hot or concentrated bath, and its own entropy is counted in the energy. Bringing molecules together costs a gas's entropy here, so a barrier from the separate reactants probably grows too fast with temperature, by roughly 15 kJ/mol in 100 K, and these rates give no reliable activation energy."}, "known_errors": "These calculations missed their check against measurements, in every method. On 31 measured rates of molecules in water, ωB97M-V's barriers are 13 kJ/mol (17%) off on average, which is over a hundredfold in rate. It orders 49 of 53 clearly different pairs of molecules' rates rightly, but its differences are about as far off as the measured ones are large. Against 19 etch rates of Si, Ge and their compounds, each taken as one site's barrier, it's 27 kJ/mol (30%) off, and orders only 16 of 21 clear pairs rightly, so it doesn't predict selectivities. Its 22 activation energies are 30 kJ/mol (51%) too low on average. No molecule tested an oxidation, fluoride's attack on Si, or any bond of Si or Ge but Si–O, and nothing tested HfO₂, ZrO₂, a low-k film or any III–V compound but AlN. For Si–O bonds, ωB97M-V's barriers are 13 kJ/mol (19%) too high on average for four methylsiloxanes with H₃O⁺ and OH⁻, but 30 (30%) too low against six etch rates of silica. In our own tests, three new searches in place of the one, with an earlier and less thorough way of following them up, moved 102 barriers by 4 kJ/mol (6%) on average, 13 of them by over 10, and by at most 26. Converging and vibrating the structures again in a triple-zeta basis on every atom moved 21 smaller cases' barriers by 1.2 kJ/mol (1.4%) on average, and by at most 4. The forces leave out the grid's response. Adding it, on a finer grid, moved 34 structures' free energies by 0.3 kJ/mol on average (0.4% of a typical barrier), and by at most 3.", "separate_reactants": {"about": "The zero of every level is the cluster alone at 1 mol/L, and the etchant together with its waters at 1 mol/L, each in the continuum.", "cluster": {"centre": "Si2", "centre's_charge": 2.08, "centre's_neighbours": [{"atoms": "Si2–O12", "group": "O(Si), which leaves", "length_ang": 1.596, "bond_order": 0.77, "charge": -1.02, "hydrogen_bonds_accepted": 0}, {"atoms": "Si2–F1", "group": "F", "length_ang": 1.593, "bond_order": 0.65, "charge": -0.57, "hydrogen_bonds_accepted": 0, "angle_from_the_leaving_atom": 109}, {"atoms": "Si2–F3", "group": "F", "length_ang": 1.595, "bond_order": 0.64, "charge": -0.57, "hydrogen_bonds_accepted": 0, "angle_from_the_leaving_atom": 110}, {"atoms": "Si2–O4", "group": "O(Si)", "length_ang": 1.593, "bond_order": 0.77, "charge": -1.02, "hydrogen_bonds_accepted": 0, "angle_from_the_leaving_atom": 114}], "highest_filled_eV": -10.875, "lowest_empty_eV": 0.789}, "etchant_with_its_waters": {"molecules": "H₃PO₄ + 3 H₂O", "highest_filled_eV": -11.023, "imaginary_modes_counted_as_real_per_cm": ["14i"]}}, "mechanism": "associative: the centre takes a new group, and the bond breaks afterwards", "lowest_path_found": [{"point": "the reactants' complex", "molecules": "Si₅H₈O₅F₂ + H₃PO₄ + 3 H₂O", "free_energy_at_25_C_kJ_per_mol": {"ωB97M-V": 21.9, "PBE0-D3(BJ)": 23.4, "r²SCAN-D4": 19.4, "LC-ωPBE-D3(BJ)": 23.4, "ωB97M-V in C-PCM": 27.4}, "energy_without_thermal_terms_by_ωB97M-V_kJ_per_mol": -48.2, "centre": "Si2", "centre's_charge": 2.06, "centre's_neighbours": [{"atoms": "Si2–O12", "group": "O(Si), which leaves", "length_ang": 1.592, "bond_order": 0.77, "charge": -1.01, "hydrogen_bonds_accepted": 0}, {"atoms": "Si2–F1", "group": "F", "length_ang": 1.604, "bond_order": 0.63, "charge": -0.58, "hydrogen_bonds_accepted": 0, "angle_from_the_leaving_atom": 105}, {"atoms": "Si2–F3", "group": "F", "length_ang": 1.603, "bond_order": 0.62, "charge": -0.56, "hydrogen_bonds_accepted": 1, "angle_from_the_leaving_atom": 112}, {"atoms": "Si2–O4", "group": "O(Si)", "length_ang": 1.594, "bond_order": 0.77, "charge": -1.01, "hydrogen_bonds_accepted": 0, "angle_from_the_leaving_atom": 118}]}, {"point": "saddle 1", "what": "Between the two ends of its descents, Si2–O17 forms.", "unstable_mode_per_cm": "132i", "that_mode_mostly_changes": ["Si2–O17"], "free_energy_at_25_C_kJ_per_mol": {"ωB97M-V": 25.3, "PBE0-D3(BJ)": 30.5, "r²SCAN-D4": 26.3, "LC-ωPBE-D3(BJ)": 25.2, "ωB97M-V in C-PCM": 29.2}, "energy_without_thermal_terms_by_ωB97M-V_kJ_per_mol": -46.1, "centre": "Si2", "centre's_charge": 2.0, "centre's_neighbours": [{"atoms": "Si2–O12", "group": "O(Si), which leaves", "length_ang": 1.61, "bond_order": 0.74, "charge": -1.0, "hydrogen_bonds_accepted": 0}, {"atoms": "Si2–F1", "group": "F", "length_ang": 1.617, "bond_order": 0.61, "charge": -0.57, "hydrogen_bonds_accepted": 1, "angle_from_the_leaving_atom": 118}, {"atoms": "Si2–F3", "group": "F", "length_ang": 1.64, "bond_order": 0.58, "charge": -0.61, "hydrogen_bonds_accepted": 0, "angle_from_the_leaving_atom": 98}, {"atoms": "Si2–O4", "group": "O(Si)", "length_ang": 1.616, "bond_order": 0.74, "charge": -1.01, "hydrogen_bonds_accepted": 0, "angle_from_the_leaving_atom": 122}, {"atoms": "Si2–O17", "group": "O(P)", "length_ang": 2.222, "bond_order": 0.23, "charge": -0.99, "hydrogen_bonds_accepted": 0, "angle_from_the_leaving_atom": 84}]}, {"point": "intermediate 1", "what": "an adduct", "molecules": "Si₅H₁₁PO₉F₂ + 3 H₂O", "free_energy_at_25_C_kJ_per_mol": {"ωB97M-V": 20.0, "PBE0-D3(BJ)": 18.2, "r²SCAN-D4": 16.9, "LC-ωPBE-D3(BJ)": 15.0, "ωB97M-V in C-PCM": 29.2}, "energy_without_thermal_terms_by_ωB97M-V_kJ_per_mol": -50.2, "centre": "Si2", "centre's_charge": 1.98, "centre's_neighbours": [{"atoms": "Si2–O12", "group": "O(Si), which leaves", "length_ang": 1.648, "bond_order": 0.69, "charge": -1.02, "hydrogen_bonds_accepted": 0}, {"atoms": "Si2–F1", "group": "F", "length_ang": 1.681, "bond_order": 0.53, "charge": -0.64, "hydrogen_bonds_accepted": 0, "angle_from_the_leaving_atom": 92}, {"atoms": "Si2–F3", "group": "F", "length_ang": 1.635, "bond_order": 0.6, "charge": -0.59, "hydrogen_bonds_accepted": 0, "angle_from_the_leaving_atom": 122}, {"atoms": "Si2–O4", "group": "O(Si)", "length_ang": 1.644, "bond_order": 0.68, "charge": -1.01, "hydrogen_bonds_accepted": 0, "angle_from_the_leaving_atom": 119}, {"atoms": "Si2–O17", "group": "O(P)", "length_ang": 1.868, "bond_order": 0.42, "charge": -0.96, "hydrogen_bonds_accepted": 0, "angle_from_the_leaving_atom": 88}]}, {"point": "saddle 2", "what": "Between the two ends of its descents, H37 moves from O20 to O12.", "unstable_mode_per_cm": "600i", "that_mode_mostly_changes": ["O12–H37", "O20–H37"], "free_energy_at_25_C_kJ_per_mol": {"ωB97M-V": 42.2, "PBE0-D3(BJ)": 37.2, "r²SCAN-D4": 32.1, "LC-ωPBE-D3(BJ)": 32.9, "ωB97M-V in C-PCM": 53.7}, "energy_without_thermal_terms_by_ωB97M-V_kJ_per_mol": -25.9, "note": "By ωB97M-V, with the thermal terms, it lies under a neighbouring minimum, and so is no barrier from that side.", "centre": "Si2", "centre's_charge": 1.97, "centre's_neighbours": [{"atoms": "Si2–O12", "group": "O(Si), which leaves", "length_ang": 1.826, "bond_order": 0.46, "charge": -0.91, "hydrogen_bonds_accepted": 1}, {"atoms": "Si2–F1", "group": "F", "length_ang": 1.623, "bond_order": 0.62, "charge": -0.58, "hydrogen_bonds_accepted": 0, "angle_from_the_leaving_atom": 87}, {"atoms": "Si2–F3", "group": "F", "length_ang": 1.706, "bond_order": 0.51, "charge": -0.6, "hydrogen_bonds_accepted": 1, "angle_from_the_leaving_atom": 177}, {"atoms": "Si2–O4", "group": "O(Si)", "length_ang": 1.641, "bond_order": 0.69, "charge": -1.01, "hydrogen_bonds_accepted": 0, "angle_from_the_leaving_atom": 89}, {"atoms": "Si2–O17", "group": "O(P)", "length_ang": 1.667, "bond_order": 0.62, "charge": -0.97, "hydrogen_bonds_accepted": 0, "angle_from_the_leaving_atom": 91}], "other_changing_bonds": [{"atoms": "O12–H37", "length_ang": 1.215, "bond_order": 0.4}, {"atoms": "O20–H37", "length_ang": 1.204, "bond_order": 0.42}]}, {"point": "intermediate 2", "what": "an adduct", "molecules": "Si₅H₁₁PO₉F₂ + 3 H₂O", "free_energy_at_25_C_kJ_per_mol": {"ωB97M-V": 44.1, "PBE0-D3(BJ)": 42.5, "r²SCAN-D4": 39.6, "LC-ωPBE-D3(BJ)": 38.1, "ωB97M-V in C-PCM": 51.9}, "energy_without_thermal_terms_by_ωB97M-V_kJ_per_mol": -31.8, "centre": "Si2", "centre's_charge": 1.99, "centre's_neighbours": [{"atoms": "Si2–O12", "group": "OH(Si), which leaves", "length_ang": 1.909, "bond_order": 0.39, "charge": -0.84, "hydrogen_bonds_accepted": 0}, {"atoms": "Si2–F1", "group": "F", "length_ang": 1.614, "bond_order": 0.63, "charge": -0.57, "hydrogen_bonds_accepted": 0, "angle_from_the_leaving_atom": 85}, {"atoms": "Si2–F3", "group": "F", "length_ang": 1.685, "bond_order": 0.53, "charge": -0.59, "hydrogen_bonds_accepted": 1, "angle_from_the_leaving_atom": 176}, {"atoms": "Si2–O4", "group": "O(Si)", "length_ang": 1.632, "bond_order": 0.7, "charge": -1.01, "hydrogen_bonds_accepted": 0, "angle_from_the_leaving_atom": 86}, {"atoms": "Si2–O17", "group": "O(P)", "length_ang": 1.652, "bond_order": 0.65, "charge": -0.97, "hydrogen_bonds_accepted": 0, "angle_from_the_leaving_atom": 90}]}, {"point": "saddle 3", "what": "Between the two ends of its descents, Si2–O12 breaks.", "unstable_mode_per_cm": "135i", "that_mode_mostly_changes": ["Si2–O12"], "free_energy_at_25_C_kJ_per_mol": {"ωB97M-V": 49.5, "PBE0-D3(BJ)": 49.8, "r²SCAN-D4": 46.4, "LC-ωPBE-D3(BJ)": 47.5, "ωB97M-V in C-PCM": 55.5}, "energy_without_thermal_terms_by_ωB97M-V_kJ_per_mol": -24.1, "centre": "Si2", "centre's_charge": 2.02, "centre's_neighbours": [{"atoms": "Si2–O12", "group": "OH(Si), which leaves", "length_ang": 2.347, "bond_order": 0.18, "charge": -0.87, "hydrogen_bonds_accepted": 0}, {"atoms": "Si2–F1", "group": "F", "length_ang": 1.592, "bond_order": 0.66, "charge": -0.56, "hydrogen_bonds_accepted": 0, "angle_from_the_leaving_atom": 78}, {"atoms": "Si2–F3", "group": "F", "length_ang": 1.637, "bond_order": 0.58, "charge": -0.58, "hydrogen_bonds_accepted": 1, "angle_from_the_leaving_atom": 175}, {"atoms": "Si2–O4", "group": "O(Si)", "length_ang": 1.605, "bond_order": 0.75, "charge": -1.01, "hydrogen_bonds_accepted": 0, "angle_from_the_leaving_atom": 81}, {"atoms": "Si2–O17", "group": "O(P)", "length_ang": 1.623, "bond_order": 0.69, "charge": -0.97, "hydrogen_bonds_accepted": 0, "angle_from_the_leaving_atom": 83}]}, {"point": "the products' complex", "molecules": "Si₅H₁₁PO₉F₂ + 3 H₂O", "free_energy_at_25_C_kJ_per_mol": {"ωB97M-V": 36.5, "PBE0-D3(BJ)": 33.7, "r²SCAN-D4": 31.1, "LC-ωPBE-D3(BJ)": 33.9, "ωB97M-V in C-PCM": 42.6}, "energy_without_thermal_terms_by_ωB97M-V_kJ_per_mol": -29.5, "centre": "Si2", "centre's_charge": 2.07, "centre's_neighbours": [{"atoms": "Si2–O12", "group": "OH(Si), which leaves", "length_ang": 3.157, "bond_order": 0.03, "charge": -0.91, "hydrogen_bonds_accepted": 0}, {"atoms": "Si2–F1", "group": "F", "length_ang": 1.584, "bond_order": 0.67, "charge": -0.56, "hydrogen_bonds_accepted": 0}, {"atoms": "Si2–F3", "group": "F", "length_ang": 1.603, "bond_order": 0.63, "charge": -0.56, "hydrogen_bonds_accepted": 1}, {"atoms": "Si2–O4", "group": "O(Si)", "length_ang": 1.589, "bond_order": 0.79, "charge": -1.01, "hydrogen_bonds_accepted": 0}, {"atoms": "Si2–O17", "group": "O(P)", "length_ang": 1.612, "bond_order": 0.72, "charge": -0.97, "hydrogen_bonds_accepted": 0}]}], "barrier": {"at_25_C_kJ_per_mol": {"ωB97M-V": 49.5, "PBE0-D3(BJ)": 49.8, "r²SCAN-D4": 46.4, "LC-ωPBE-D3(BJ)": 47.5, "ωB97M-V in C-PCM": 55.5}, "range_over_the_methods_kJ_per_mol": 9.1, "that_range_as_percent_of_ωB97M-V's_barrier": 18, "by_ωB97M-V_it_runs": "from the separate reactants to saddle 3", "its_parts_by_ωB97M-V_kJ_per_mol": {"energy_in_a_vacuum": -107.4, "the_continuum": 83.3, "zero_point_energy": 8.6, "thermal_enthalpy": -3.6, "minus_T_times_entropy": 68.6}, "the_same_rise_by_the_structures'_B3LYP-D4_kJ_per_mol": 43.2}, "rates": [{"celsius": 25, "barrier_by_ωB97M-V_kJ_per_mol": 49.5, "log10_of_the_rate_per_second_with_1_mol_per_L_of_etchant": {"ωB97M-V": 4.1, "PBE0-D3(BJ)": 4.1, "r²SCAN-D4": 4.7, "LC-ωPBE-D3(BJ)": 4.5, "ωB97M-V in C-PCM": 3.1}, "log10_of_the_dilute_rate_constant_from_the_separate_reactants_by_ωB97M-V_L_per_mol_s": 4.1}, {"celsius": 80, "barrier_by_ωB97M-V_kJ_per_mol": 61.8, "log10_of_the_rate_per_second_with_1_mol_per_L_of_etchant": {"ωB97M-V": 3.7, "PBE0-D3(BJ)": 3.7, "r²SCAN-D4": 4.2, "LC-ωPBE-D3(BJ)": 4.0, "ωB97M-V in C-PCM": 2.8}}, {"celsius": 160, "barrier_by_ωB97M-V_kJ_per_mol": 79.5, "log10_of_the_rate_per_second_with_1_mol_per_L_of_etchant": {"ωB97M-V": 3.4, "PBE0-D3(BJ)": 3.3, "r²SCAN-D4": 3.7, "LC-ωPBE-D3(BJ)": 3.6, "ωB97M-V in C-PCM": 2.6}}], "net_reaction": {"about": "That bond's reaction with the neutral reagent, between separate molecules in the continuum with no explicit water, each at 1 mol/L but for water, which is pure. Against eight measured equilibria, ωB97M-V's net reactions are 28 kJ/mol (109%) too favourable for the four in which HF replaces a borate's OH, and 6 (47%) off on average for the rest.", "smiles": "F[Si]1(F)O[SiH2]O[SiH2]O[SiH2]O[SiH2]O1 + O=P(O)(O)O >> O=P(O)(O)O[Si](F)(F)O[SiH2]O[SiH2]O[SiH2]O[SiH2]O", "free_energy_at_25_C_kJ_per_mol": {"ωB97M-V": 40.5, "PBE0-D3(BJ)": 33.3, "r²SCAN-D4": 36.4, "LC-ωPBE-D3(BJ)": 34.7, "ωB97M-V in C-PCM": 44.5}, "energy_without_thermal_terms_by_ωB97M-V_kJ_per_mol": -17.0}, "other_saddles_or_held_points": {"about": "These are the structures' own B3LYP-D4 energies, with no thermal terms, above the reactants' complex. None is on the paths above.", "list": [{"between": ["the products' complex", "intermediate 1"], "is_a_saddle": true, "energy_kJ_per_mol": 35.3, "changing_bonds_ang": ["Si–O 2.17", "O–H 1.04", "O–H 1.47"]}]}, "starts_in_the_search": 10679, "series": ["SiF₂ in a ring of O and SiH₂, in which what changes is the ring's size", "SiF₂–O in the ring SiF₂O(SiH₂O)₄ with each etchant"], "structures_ang": {"the separate cluster": ["F -0.097 -2.881 -2.501", "Si 0.026 -1.600 -1.564", "F 1.368 -0.873 -2.027", "O 0.161 -2.073 -0.049", "Si 0.680 -1.972 1.514", "O 1.730 -0.728 1.640", "Si 2.090 0.814 1.212", "O 0.857 1.422 0.323", "Si -0.479 2.358 0.187", "O -1.751 1.401 -0.208", "Si -2.408 0.358 -1.279", "O -1.222 -0.645 -1.842", "H 1.383 -3.221 1.849", "H -0.504 -1.734 2.358", "H 3.304 0.798 0.377", "H 2.263 1.610 2.443", "H -0.253 3.339 -0.892", "H -0.782 2.997 1.482", "H -3.423 -0.448 -0.580", "H -2.944 1.081 -2.444"], "the reactants' complex": ["F 2.030 3.860 1.403", "Si 1.524 2.467 0.790", "F 2.509 2.276 -0.460", "O 0.022 2.722 0.320", "Si -1.241 2.439 -0.696", "O -2.264 1.356 -0.030", "Si -2.848 0.631 1.312", "O -2.129 -0.842 1.490", "Si -1.049 -1.606 2.476", "O 0.223 -0.633 2.781", "Si 1.761 -0.143 2.536", "O 1.783 1.387 1.931", "O 2.535 -1.407 -1.494", "P 1.024 -1.051 -1.313", "O 0.724 -0.023 -0.290", "O 0.384 -2.460 -1.029", "O 0.575 -0.627 -2.773", "O -2.078 -0.591 -3.142", "O -2.201 -2.349 -0.991", "O 4.400 0.116 -0.559", "H -0.765 1.938 -1.993", "H -1.950 3.726 -0.834", "H -2.559 1.456 2.503", "H -4.290 0.402 1.111", "H -0.620 -2.833 1.784", "H -1.710 -1.893 3.764", "H 2.403 -0.039 3.860", "H 2.491 -1.072 1.661", "H 4.661 -0.145 0.340", "H 3.230 -0.783 -1.090", "H -0.637 -2.462 -1.000", "H -0.413 -0.549 -2.912", "H -2.527 0.270 -3.126", "H -2.359 -1.856 -0.164", "H -2.325 -1.694 -1.715", "H -2.333 -0.995 -3.987", "H 4.020 1.006 -0.462"], "saddle 1": ["F 1.951 -2.050 0.126", "Si 1.663 -0.948 -1.021", "F 2.769 -1.545 -2.074", "O 2.325 0.508 -0.789", "Si 2.452 1.772 0.250", "O 1.216 2.823 0.054", "Si -0.347 3.244 0.241", "O -1.260 2.558 -0.953", "Si -1.148 2.110 -2.541", "O -1.568 0.539 -2.667", "Si -1.261 -0.996 -2.163", "O 0.355 -1.148 -1.939", "O 0.492 -0.475 3.021", "P -0.389 -0.729 1.754", "O -1.716 -0.020 2.154", "O -0.629 -2.278 1.734", "O 0.192 -0.213 0.473", "O 2.853 -1.548 2.834", "O -0.815 -3.660 -0.460", "O -3.285 1.100 0.475", "H 2.501 1.295 1.642", "H 3.686 2.487 -0.125", "H -0.879 2.766 1.528", "H -0.432 4.711 0.115", "H 0.242 2.310 -2.997", "H -2.118 2.900 -3.320", "H -2.046 -1.241 -0.947", "H -1.634 -1.906 -3.261", "H 1.424 -0.879 2.985", "H -2.321 0.377 1.429", "H -0.001 -4.165 -0.617", "H 3.555 -0.882 2.911", "H 2.863 -1.813 1.897", "H -0.710 -2.770 0.851", "H -1.513 -4.330 -0.378", "H -2.715 1.625 -0.121", "H -3.750 0.472 -0.100"], "intermediate 1": ["F 1.785 -3.777 -0.480", "Si 1.292 -2.181 -0.295", "F 2.854 -1.742 -0.093", "O 0.654 -2.104 -1.808", "Si -0.626 -1.723 -2.728", "O -0.801 -0.078 -2.838", "Si -1.856 1.082 -2.319", "O -2.295 0.786 -0.779", "Si -2.992 -0.034 0.448", "O -2.042 -1.273 0.923", "Si -0.849 -1.861 1.882", "O 0.317 -2.562 0.977", "O 2.552 1.250 -1.033", "P 1.602 0.929 0.141", "O 2.554 0.934 1.374", "O 0.569 2.082 0.250", "O 0.860 -0.384 -0.023", "O -0.587 2.355 2.494", "O 1.733 1.043 -3.417", "O 1.492 1.019 3.755", "H -1.866 -2.279 -2.147", "H -0.367 -2.223 -4.090", "H -3.057 1.053 -3.179", "H -1.150 2.371 -2.391", "H -3.165 0.912 1.571", "H -4.279 -0.595 -0.008", "H -1.426 -2.933 2.718", "H -0.305 -0.773 2.716", "H 2.211 1.138 -2.007", "H 2.141 0.930 2.299", "H 0.038 2.168 1.135", "H 0.039 1.880 3.089", "H -1.441 1.905 2.597", "H 2.253 0.399 -3.924", "H 0.831 0.663 -3.360", "H 1.284 0.150 4.138", "H 2.044 1.472 4.414"], "saddle 2": ["F 2.629 -1.811 0.125", "Si 1.209 -1.245 -0.423", "F 1.886 -1.107 -1.982", "O -0.026 -2.182 -0.960", "Si -0.948 -2.286 -2.316", "O -1.342 -0.782 -2.824", "Si -1.819 0.752 -2.510", "O -2.264 0.908 -0.946", "Si -2.896 0.344 0.449", "O -2.086 -0.989 0.928", "Si -0.979 -1.907 1.690", "O 0.570 -1.445 1.276", "O 1.758 2.677 -0.918", "P 1.399 1.742 0.273", "O 2.504 1.521 1.254", "O 0.144 2.420 0.910", "O 0.928 0.397 -0.372", "O -0.334 1.649 3.342", "O 2.296 1.400 -3.072", "O 1.887 -0.327 2.963", "H -2.167 -3.027 -1.940", "H -0.210 -2.958 -3.402", "H -2.980 1.050 -3.373", "H -0.699 1.672 -2.772", "H -2.778 1.402 1.470", "H -4.303 -0.047 0.224", "H -1.210 -3.319 1.349", "H -1.056 -1.676 3.147", "H 1.979 2.201 -1.804", "H 2.273 0.433 2.415", "H -0.071 2.113 1.857", "H 0.289 0.929 3.549", "H -1.217 1.262 3.457", "H 1.614 1.572 -3.741", "H 2.153 0.470 -2.795", "H 2.623 -0.855 3.317", "H 1.246 -0.949 2.156"], "intermediate 2": ["F 2.629 -1.814 0.124", "Si 1.246 -1.237 -0.476", "F 1.927 -1.096 -2.011", "O 0.005 -2.176 -0.967", "Si -0.955 -2.300 -2.300", "O -1.344 -0.801 -2.820", "Si -1.819 0.741 -2.538", "O -2.244 0.931 -0.971", "Si -2.874 0.383 0.431", "O -2.076 -0.966 0.898", "Si -1.026 -1.926 1.675", "O 0.557 -1.479 1.287", "O 1.673 2.684 -0.944", "P 1.409 1.741 0.268", "O 2.565 1.541 1.186", "O 0.162 2.382 0.955", "O 0.937 0.381 -0.363", "O -0.262 1.590 3.376", "O 2.266 1.445 -3.112", "O 1.849 -0.229 3.078", "H -2.166 -3.026 -1.876", "H -0.240 -2.995 -3.386", "H -2.992 1.017 -3.393", "H -0.702 1.653 -2.833", "H -2.728 1.434 1.453", "H -4.288 0.009 0.220", "H -1.245 -3.324 1.286", "H -1.107 -1.716 3.132", "H 1.917 2.219 -1.827", "H 2.313 0.442 2.509", "H -0.029 2.066 1.908", "H 0.400 0.878 3.509", "H -1.127 1.169 3.494", "H 1.570 1.598 -3.772", "H 2.165 0.507 -2.852", "H 2.523 -0.687 3.602", "H 1.110 -1.042 2.049"], "saddle 3": ["F 2.638 -1.825 0.088", "Si 1.380 -1.247 -0.699", "F 2.112 -1.054 -2.150", "O 0.178 -2.245 -1.068", "Si -1.032 -2.388 -2.188", "O -1.399 -0.903 -2.751", "Si -1.801 0.680 -2.622", "O -2.264 1.029 -1.093", "Si -2.855 0.483 0.333", "O -1.989 -0.812 0.811", "Si -1.103 -1.828 1.729", "O 0.510 -1.593 1.453", "O 1.519 2.650 -0.926", "P 1.354 1.660 0.264", "O 2.548 1.480 1.130", "O 0.090 2.193 0.994", "O 0.938 0.287 -0.411", "O -0.203 1.542 3.451", "O 2.327 1.638 -3.143", "O 1.915 -0.174 3.175", "H -2.187 -2.992 -1.505", "H -0.545 -3.208 -3.311", "H -2.929 0.935 -3.540", "H -0.626 1.503 -2.957", "H -2.763 1.569 1.325", "H -4.254 0.049 0.134", "H -1.447 -3.206 1.338", "H -1.363 -1.569 3.161", "H 1.853 2.258 -1.813", "H 2.345 0.431 2.519", "H -0.046 1.914 1.975", "H 0.503 0.866 3.581", "H -1.040 1.090 3.642", "H 1.643 1.785 -3.816", "H 2.326 0.674 -2.994", "H 2.617 -0.546 3.730", "H 1.051 -1.126 2.156"], "the products' complex": ["F 2.784 -1.262 -0.630", "Si 1.394 -0.965 -1.328", "F 1.797 -0.613 -2.839", "O 0.443 -2.239 -1.327", "Si -1.041 -2.860 -1.730", "O -2.008 -1.636 -2.194", "Si -2.586 -0.102 -2.120", "O -2.787 0.345 -0.560", "Si -2.805 -0.155 1.000", "O -1.479 -1.062 1.281", "Si -0.425 -1.887 2.227", "O 1.117 -1.665 1.737", "O 0.478 2.724 -1.462", "P 0.849 1.849 -0.231", "O 2.214 2.031 0.321", "O -0.322 2.114 0.745", "O 0.664 0.337 -0.722", "O 0.137 1.805 3.222", "O 2.447 0.520 2.575", "O 1.769 2.269 -3.638", "H -1.581 -3.535 -0.540", "H -0.850 -3.776 -2.867", "H -3.893 -0.084 -2.802", "H -1.619 0.810 -2.756", "H -2.824 1.034 1.870", "H -4.006 -0.992 1.213", "H -0.710 -3.328 2.081", "H -0.600 -1.427 3.626", "H 1.014 2.560 -2.320", "H 2.639 2.700 -3.653", "H -0.154 1.965 1.756", "H 0.988 1.303 3.216", "H -0.505 1.240 3.680", "H 2.553 1.086 1.771", "H 3.317 0.463 2.999", "H 1.959 1.316 -3.658", "H 1.631 -0.877 2.055"]}, "run_times": ["search by a learned potential (OrbMol-v2) plus a model of solvation (37 atoms): 1,134 s on 32 vCPUs (AMD EPYC).", "convergence of saddles, with the descents to their ends, by B3LYP-D4 in C-PCM water, in PySCF, 4 runs (37 atoms): 2,038 to 2,482 s each on 32 vCPUs (AMD EPYC, Intel Xeon).", "relaxation of the lowest candidates by B3LYP-D4 in C-PCM water, in PySCF, 5 runs (37 atoms): 748 to 1,397 s each on 32 vCPUs (AMD EPYC, Intel Xeon).", "vibrations by B3LYP-D4 in C-PCM water, in PySCF, 17 runs (28 to 37 atoms): 1,141 to 2,153 s each on 32 vCPUs (AMD EPYC, Intel Xeon).", "def2-TZVPD single points in PySCF, in four functionals in SMD water, and in ωB97M-V also in C-PCM and a vacuum, 9 runs (37 atoms): 923 to 1,852 s each on 16 vCPUs (AMD EPYC, Intel Xeon).", "search by a learned potential (OrbMol-v2) plus a model of solvation, 4 runs (17 to 28 atoms): 212 to 428 s each on 16 vCPUs (AMD EPYC, Intel Xeon).", "relaxation of the lowest candidates by B3LYP-D4 in C-PCM water, in PySCF (20 atoms): 521 s on 8 vCPUs (AMD EPYC).", "vibrations by B3LYP-D4 in C-PCM water, in PySCF, 3 runs (17 to 20 atoms): 212 to 702 s each on 16 vCPUs (AMD EPYC).", "relaxation of the lowest candidates by B3LYP-D4 in C-PCM water, in PySCF, 3 runs (8 to 17 atoms): 66 to 276 s each on 4 vCPUs (AMD EPYC, Intel Xeon).", "def2-TZVPD single points in PySCF, in four functionals in SMD water, and in ωB97M-V also in C-PCM and a vacuum, 4 runs (8 to 20 atoms): 177 to 683 s each on 4 vCPUs (AMD EPYC, Intel Xeon).", "search by a learned potential (OrbMol-v2) plus a model of solvation (8 atoms): 161 s on 4 vCPUs (AMD EPYC).", "vibrations by B3LYP-D4 in C-PCM water, in PySCF (8 atoms): 79 s on 4 vCPUs (AMD EPYC).", "relaxation of the lowest candidates by B3LYP-D4 in C-PCM water, in PySCF (28 atoms): 664 s on 16 vCPUs (AMD EPYC).", "def2-TZVPD single points in PySCF, in four functionals in SMD water, and in ωB97M-V also in C-PCM and a vacuum (28 atoms): 1,172 s on 8 vCPUs (Intel Xeon)."]}